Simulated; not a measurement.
{"material": "amorphous Ti₀.₈P₀.₂O₂.₁ on Ge", "family": "amorphous insulators on silicon, germanium and other cubic channels", "design": {"channel": "Ge", "host": "Ti", "guest": "P", "share": 0.2, "nitrogen": 0}, "what": "one cell of amorphous Ti₀.₈P₀.₂O₂.₁", "formula": "Ti24O63P6", "method": "Quenched from the melt with the learned potential PET-MAD, which also gave the vibrations, and relaxed with its cell in r²SCAN (our DFT code). The gap with vibrations is from one snapshot, so its difference from the gap at rest is noisy. A gap is at Γ. It passes over one filled level for every 20 anions, and up to as many empty ones that are spread over fewer than ten atoms. The number of empty levels that are passed over is 1 in r²SCAN, 1 in HSE06, and in dielectric-dependent PBE0 1 at rest and 3 in the snapshot. So those four gaps may not all end on the same level. With 1 empty level passed over in each, and the same filled ones, the gaps would be 3.61, 4.84, 5.97 and 5.50 eV. Our DFT code is version 0.2.0, and VASP is version 6.6.1, in our patched build r10. PET-MAD gives forces in two ways, as the gradient of its energy and by a quicker direct prediction, which needn't agree with it. This cell was quenched with the gradient, and the glasses in the method's own check against measurements with the direct forces. The optical permittivity is from r²SCAN in VASP.", "check_against_measurements": {"summary": "This method failed its check, against internal photoemission from one group on 12 channels and photoemission from seven groups on silicon. Between channels, a change in the insulator's conduction edge over the channel's valence edge was 0.68 eV off (root mean square), where 0.5 was allowed and predicting no change gives 0.70. A change of insulator was 0.69 eV off for electrons, against 0.64, and 0.87 for holes, against 0.92. Without silica, both were about twice as far off as predicting no change. Against internal photoemission, the conduction edges of insulators other than silica lay 0.5 eV too low on silicon, on average, and 0.5 eV too high on germanium. Barriers for holes were 0.7 eV too high on average, and Al₂O₃'s and HfO₂'s on silicon 0.9 to 2.3 eV too high. Nine of the alloy channels weren't compared, SiGe among them. The channel's gap, which the barrier for electrons subtracts, is unchecked, as are the density, the permittivity and the bonds.", "properties": {}}, "caveats": ["By our own rule, a cell is partly crystallised if its cations' strongest Bragg peak is over half a perfect crystal's. Glassy ones have 0.15 to 0.4 of it, and some lie between.", "The hybrid's gaps of these glasses can miss those of real films by about 2 eV either way. Silica's is 9.9 eV against a measured 8.9 (Afanas'ev and Stesmans, 2000)."], "quench_ps": 14.1, "partly_crystallised": false, "density_g_cm3": 2.641, "optical_permittivity_zz": 3.49, "gap_ev": {"r2scan": 3.612, "hse06": 4.844, "dielectric_dependent_pbe0": 5.975, "dielectric_dependent_pbe0_with_vibrations": 5.656}, "cations": {"P": {"anions_around": 4.0, "median_bond_angstrom": 1.537}, "Ti": {"anions_around": 4.875, "median_bond_angstrom": 1.874}}, "largest_force_left_ev_angstrom": 0.057, "structure_from_learned_potential": {"lattice_angstrom": [[11.402, 0.0, 0.0], [0.0, 11.402, 0.0], [0.0, 0.0, 11.402]], "sites_fractional": [["O", 0.2235, 0.01, 0.3963], ["P", 0.7305, 0.4072, 0.1483], ["O", 0.9553, 0.8799, 0.6828], ["Ti", 0.5455, 0.1701, 0.8057], ["O", 0.7926, 0.905, 0.9512], ["O", 0.9816, 0.2912, 0.1149], ["O", 0.3125, 0.6799, 0.611], ["Ti", 0.268, 0.0467, 0.5437], ["Ti", 0.531, 0.5312, 0.188], ["Ti", 0.5651, 0.5883, 0.7353], ["O", 0.3208, 0.2041, 0.5481], ["O", 0.4482, 0.0282, 0.8166], ["O", 0.9447, 0.3321, 0.6561], ["P", 0.5538, 0.7257, 0.3706], ["O", 0.8564, 0.8296, 0.1927], ["O", 0.1962, 0.4086, 0.1356], ["O", 0.1604, 0.9804, 0.6399], ["Ti", 0.1731, 0.6003, 0.6409], ["O", 0.6391, 0.296, 0.8553], ["Ti", 0.8357, 0.9578, 0.6372], ["O", 0.5248, 0.3048, 0.5249], ["O", 0.1084, 0.5961, 0.497], ["O", 0.6909, 0.5501, 0.648], ["O", 0.6568, 0.1406, 0.4472], ["O", 0.6097, 0.1492, 0.6583], ["Ti", 0.9068, 0.1852, 0.2034], ["O", 0.0541, 0.1409, 0.2599], ["O", 0.3104, 0.219, 0.1416], ["Ti", 0.4186, 0.7924, 0.6195], ["O", 0.8766, 0.0994, 0.5663], ["Ti", 0.9768, 0.0985, 0.9142], ["Ti", 0.8061, 0.4396, 0.6318], ["Ti", 0.0338, 0.4373, 0.1096], ["O", 0.6493, 0.0669, 0.908], ["O", 0.5216, 0.7472, 0.4986], ["O", 0.4199, 0.2587, 0.7661], ["O", 0.9044, 0.0783, 0.0642], ["Ti", 0.791, 0.9446, 0.1174], ["O", 0.2917, 0.8715, 0.8022], ["P", 0.7428, 0.9872, 0.8584], ["O", 0.9978, 0.514, 0.2458], ["O", 0.8395, 0.4453, 0.8073], ["P", 0.3696, 0.9433, 0.8846], ["O", 0.8193, 0.449, 0.0539], ["O", 0.6214, 0.548, 0.8798], ["Ti", 0.0936, 0.9984, 0.306], ["O", 0.7765, 0.9132, 0.49], ["O", 0.5158, 0.7399, 0.734], ["O", 0.7847, 0.0529, 0.2473], ["Ti", 0.497, 0.8384, 0.1251], ["O", 0.066, 0.9777, 0.8764], ["O", 0.2713, 0.325, 0.3267], ["O", 0.4839, 0.8086, 0.2914], ["O", 0.4397, 0.8611, 0.966], ["Ti", 0.8057, 0.0673, 0.4103], ["O", 0.8704, 0.498, 0.5044], ["Ti", 0.7093, 0.4255, 0.9133], ["O", 0.4068, 0.4187, 0.1847], ["O", 0.6157, 0.4035, 0.0719], ["O", 0.1647, 0.9587, 0.1677], ["O", 0.028, 0.2399, 0.8686], ["Ti", 0.9672, 0.2448, 0.5244], ["O", 0.884, 0.2064, 0.3781], ["O", 0.6858, 0.7421, 0.3529], ["O", 0.0536, 0.3708, 0.4426], ["O", 0.928, 0.6947, 0.3925], ["P", 0.63, 0.2255, 0.5467], ["O", 0.385, 0.9446, 0.5752], ["O", 0.1157, 0.7228, 0.7233], ["Ti", 0.4008, 0.3438, 0.6316], ["O", 0.7355, 0.3057, 0.5686], ["Ti", 0.1126, 0.8816, 0.749], ["Ti", 0.2031, 0.3086, 0.4732], ["O", 0.7094, 0.9232, 0.7449], ["O", 0.6952, 0.4989, 0.2397], ["Ti", 0.0073, 0.3977, 0.8171], ["O", 0.0331, 0.4753, 0.9561], ["O", 0.4091, 0.9756, 0.163], ["O", 0.267, 0.4184, 0.5701], ["O", 0.1134, 0.4784, 0.7354], ["O", 0.6365, 0.8991, 0.123], ["Ti", 0.2859, 0.0516, 0.1213], ["O", 0.291, 0.0245, 0.963], ["O", 0.8479, 0.0669, 0.8117], ["O", 0.5168, 0.5981, 0.338], ["Ti", 0.9917, 0.5394, 0.4066], ["Ti", 0.8414, 0.8105, 0.3579], ["P", 0.2962, 0.3423, 0.1953], ["O", 0.5106, 0.6621, 0.1127], ["O", 0.9523, 0.9463, 0.3688], ["O", 0.1076, 0.1792, 0.529], ["O", 0.4578, 0.4811, 0.6909], ["O", 0.7663, 0.2902, 0.1986]]}, "structure_after_r2scan": {"lattice_angstrom": [[12.053, -0.315, -0.165], [-0.315, 10.568, 0.025], [-0.165, 0.025, 11.576]], "sites_fractional": [["O", 0.187, 0.9798, 0.4422], ["P", 0.7258, 0.3853, 0.1349], ["O", 0.9921, 0.9298, 0.6644], ["Ti", 0.5411, 0.1495, 0.791], ["O", 0.7869, 0.8878, 0.9432], ["O", 0.9891, 0.3118, 0.1479], ["O", 0.3014, 0.687, 0.6256], ["Ti", 0.2702, 0.0477, 0.5586], ["Ti", 0.5469, 0.5192, 0.179], ["Ti", 0.5958, 0.6073, 0.7124], ["O", 0.3133, 0.2135, 0.5214], ["O", 0.4279, 0.026, 0.8321], ["O", 0.9407, 0.3417, 0.6683], ["P", 0.5521, 0.723, 0.3639], ["O", 0.8231, 0.7896, 0.1738], ["O", 0.2072, 0.4335, 0.1374], ["O", 0.1987, 0.0304, 0.6917], ["Ti", 0.1601, 0.6133, 0.6474], ["O", 0.6344, 0.2745, 0.8502], ["Ti", 0.8607, 0.9649, 0.6267], ["O", 0.5156, 0.295, 0.5103], ["O", 0.0817, 0.6211, 0.509], ["O", 0.727, 0.5815, 0.6404], ["O", 0.6556, 0.1506, 0.441], ["O", 0.5895, 0.1214, 0.6407], ["Ti", 0.9164, 0.1767, 0.2095], ["O", 0.0411, 0.1041, 0.264], ["O", 0.2866, 0.2235, 0.1797], ["Ti", 0.4234, 0.7857, 0.6072], ["O", 0.8592, 0.1266, 0.5637], ["Ti", 0.9614, 0.0944, 0.921], ["Ti", 0.8097, 0.442, 0.631], ["Ti", 0.0544, 0.464, 0.1219], ["O", 0.6405, 0.0194, 0.8529], ["O", 0.5104, 0.732, 0.4875], ["O", 0.4316, 0.2577, 0.7352], ["O", 0.897, 0.0735, 0.066], ["Ti", 0.7847, 0.9287, 0.1098], ["O", 0.2663, 0.8622, 0.8413], ["P", 0.7486, 0.9591, 0.8358], ["O", 0.0201, 0.5556, 0.2465], ["O", 0.833, 0.445, 0.8103], ["P", 0.3531, 0.9424, 0.909], ["O", 0.8043, 0.4378, 0.0394], ["O", 0.6298, 0.5514, 0.8581], ["Ti", 0.1019, 0.9597, 0.3113], ["O", 0.8196, 0.917, 0.4739], ["O", 0.5254, 0.7559, 0.7206], ["O", 0.8044, 0.0192, 0.261], ["Ti", 0.502, 0.846, 0.128], ["O", 0.0549, 0.9751, 0.8941], ["O", 0.2726, 0.3777, 0.3388], ["O", 0.476, 0.8002, 0.2854], ["O", 0.4222, 0.8537, 0.984], ["Ti", 0.792, 0.0826, 0.4103], ["O", 0.8766, 0.4426, 0.4919], ["Ti", 0.707, 0.421, 0.9035], ["O", 0.4093, 0.4223, 0.1813], ["O", 0.6114, 0.3843, 0.0646], ["O", 0.2011, 0.9366, 0.1973], ["O", 0.0146, 0.2493, 0.8874], ["Ti", 0.9649, 0.2759, 0.5232], ["O", 0.8869, 0.2157, 0.3712], ["O", 0.6712, 0.7737, 0.3546], ["O", 0.0602, 0.3873, 0.4255], ["O", 0.8662, 0.6518, 0.3957], ["P", 0.615, 0.2214, 0.546], ["O", 0.3873, 0.9472, 0.579], ["O", 0.1058, 0.7404, 0.7242], ["Ti", 0.4057, 0.3543, 0.6141], ["O", 0.7054, 0.3131, 0.5989], ["Ti", 0.1225, 0.9064, 0.7675], ["Ti", 0.1978, 0.3269, 0.4787], ["O", 0.7506, 0.8801, 0.7245], ["O", 0.7024, 0.4811, 0.2289], ["Ti", 0.9951, 0.413, 0.8313], ["O", 0.0239, 0.4963, 0.9704], ["O", 0.4313, 0.9965, 0.1708], ["O", 0.2631, 0.4314, 0.5856], ["O", 0.1048, 0.4889, 0.7493], ["O", 0.6341, 0.9218, 0.1115], ["Ti", 0.3013, 0.0525, 0.1437], ["O", 0.2925, 0.0356, 0.9856], ["O", 0.8436, 0.0652, 0.8087], ["O", 0.5368, 0.5818, 0.3301], ["Ti", 0.9865, 0.5472, 0.4035], ["Ti", 0.8367, 0.7976, 0.3397], ["P", 0.2942, 0.3653, 0.2104], ["O", 0.5337, 0.663, 0.1096], ["O", 0.9872, 0.8514, 0.3301], ["O", 0.0966, 0.2057, 0.5443], ["O", 0.4902, 0.498, 0.6523], ["O", 0.7634, 0.2595, 0.1778]]}, "run_times": ["r²SCAN and HSE06 on the channel's crystal in our DFT code (8 atoms): 44 s on 16 vCPUs (Intel Xeon).", "melt and quench of the insulator on the channel with PET-MAD, 10 runs (228 atoms): 474 to 2,053 s each on 16 vCPUs (AMD EPYC, Intel Xeon).", "r²SCAN relaxation of the stack in our DFT code, 10 runs (228 atoms): 266 to 1,125 s each on 16 vCPUs (AMD EPYC, Intel Xeon).", "melt, quench and vibrations of the glass with PET-MAD, on its energy's gradient, 6 runs (93 atoms): 2,899 to 3,163 s each on 4 vCPUs (AMD EPYC).", "r²SCAN relaxation of the glass in our DFT code, 6 runs (93 atoms): 155 to 755 s each on 16 vCPUs (AMD EPYC, Intel Xeon).", "levels of the glass in our DFT code, once with HSE06 and twice with dielectric-dependent PBE0, 6 runs (93 atoms): 231 to 374 s each on 16 vCPUs (AMD EPYC, Intel Xeon)."]}